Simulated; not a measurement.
{"formula": "La4CoAg", "space_group": "P2_1/m", "property": "electric field gradients and quadrupole couplings", "method": {"name": "r²SCAN", "program": "dft", "known_error": "In our tests on 74 crystals, none a known magnet or with a U, 83 quadrupole couplings lay typically 10% from the measured ones, but small ones can be far off, and in four salts with nearly degenerate d orbitals Fe's Mössbauer splittings were mostly 1.6 to 3 times too large."}, "notes": ["The gradients are for atoms at rest. Vzz is the tensor's principal value of largest size. A coupling is the size of eQVzz/h, for the isotope's tabulated quadrupole moment Q (Stone, IAEA, INDC(NDS)-0833, 2021). A site's number counts its element's sites in the structure's order.", "At La1, La2, La3 and Ag, a coarser mesh of k-points may change the gradient by up to a quarter, or by 0.04 × 10²¹ V/m² where it is small.", "The remaining notes are on the crystal's structure and ground state.", "r²SCAN puts the magnetic metals Cr, Fe and Co too low in energy beside many of their compounds, so one that has been made can seem unstable, most of all where that element is among its competing phases."], "caution": "Some of these results are doubtful; see the notes after them.", "structure": {"cell": {"a": 6.33, "b": 7.178, "c": 8.374, "beta": 110.75}, "sites": [["La", "2e", 0.0543, 0.25, 0.4242], ["La", "2e", 0.0754, 0.25, 0.8644], ["La", "4f", 0.4697, 0.0094, 0.2786], ["Co", "2e", 0.7318, 0.25, 0.5654], ["Ag", "2e", 0.7125, 0.25, 0.055]], "relaxed_in": "r²SCAN", "starting_structure": "a calculated one from the Alexandria database"}, "values": {"sites": {"La1": {"Vzz_1e21_V_per_m2": 7.54, "asymmetry": 0.96, "isotope": "139La", "quadrupole_coupling_size_MHz": 37.6, "highest_NQR_line_MHz": 7.25}, "La2": {"Vzz_1e21_V_per_m2": 7.72, "asymmetry": 0.16, "isotope": "139La", "quadrupole_coupling_size_MHz": 38.4, "highest_NQR_line_MHz": 8.22}, "La3": {"Vzz_1e21_V_per_m2": 11.0, "asymmetry": 0.45, "isotope": "139La", "quadrupole_coupling_size_MHz": 54.9, "highest_NQR_line_MHz": 11.5}, "Co": {"Vzz_1e21_V_per_m2": 4.96, "asymmetry": 0.94, "Vzz_axis": "at 43° to its shortest bond (to La)", "isotope": "59Co", "quadrupole_coupling_size_MHz": 50.4, "highest_NQR_line_MHz": 9.77}, "Ag": {"Vzz_1e21_V_per_m2": 6.65, "asymmetry": 0.45}}}, "ground_state": {"method": "r²SCAN", "program": "dft", "energy_above_hull_meV_per_atom": 51, "magnetic_order": "ferromagnetic", "kind_of_order_is_decided_in_this_method": false}, "notes_on_the_results": {"notes": ["The run for the nuclei lost most of the crystal's weak moments, so its values aren't those of the magnetic state.", "By Löwdin's projections, Co's d orbitals hold 7.94 electrons, and dxy + dx²−y² − (dxz + dyz)/2 − dz² is +0.01, with z along the axis of Vzz. These counts move charge from anions to cations, so they compare only between sites with like neighbours, and to about 0.03 electron. A positive imbalance makes Vzz more positive, but uneven p orbitals, which aren't counted, often outweigh it.", "Where the asymmetry is near 1, Vzz's sign and axis say little.", "The remaining notes are on the crystal's structure and ground state.", "The magnetic order is undecided, since the lowest states are too close to rank with confidence. DFT often gives a metal weak moments that the real one lacks, so this one's may not be real."]}, "run_times": {"this_property": ["r²SCAN single point with electric field gradients, 2 runs (12 atoms, spin-polarised): 3.3 min (528 k-points) and 3.9 min (280 k-points) on 16 vCPUs (AMD EPYC).", "r²SCAN single point, 2 runs (12 atoms, 280 k-points, spin-polarised): 2.7 to 4.9 min each on 16 vCPUs (AMD EPYC).", "Together these used 3.9 vCPU-hours."]}}